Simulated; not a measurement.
{"formula": "CaCuGe", "space_group": "P-6m2", "property": "orbital make-up of the electronic states", "method": {"name": "r²SCAN, with Löwdin's projections of the states", "program": "our DFT code", "known_error": "In our tests on 61 crystals, our DFT code and VASP agreed within 0.05 eV on a centre and 1 point on a share nine times in ten, but another choice of orbitals often changes a share by 10 to 60% of itself, and typically moves a centre by 0.1 eV, or by 0.3 for an early metal's d and 0.7 for a metal's p."}, "notes": ["Our DFT code projects the states on free atoms' orbitals, made orthogonal by Löwdin's method, and our own script averages over energy, so counts and shares are approximate.", "A shell's centre is the mean energy of the middle 80% of its filled states, over all its element's atoms, and its marks are the means around their 10% and 90% points. Its count includes its share of the bonds, so a formally empty shell has one too.", "Energies are from the Fermi level, and states are counted down to −12 eV, or −17 for Ge 4s and Ge 4p. A shell may have gaps between its marks, so its centre is a mean and needn't be a level. Weight in a distant band can pull a mark far out, and the centre too.", "Densities of states are of both spins, and are converged to about 5%, except beside narrow peaks and in dips. Those at the Fermi level are averaged over about 0.1 eV, so beside a steep edge they take in its tail.", "The rest of the states lies in shells that aren't named, such as most elements' outer s, or in no orbital, as between the atoms. Most metals' empty p shells aren't projected on, so their neighbours' counts and shares take in part of that weight.", "The empty d shell of Ca is projected on for the shares, and not for the counts.", "The d shell of Ca is wide enough to take in part of the neighbours' states, so its weight at the Fermi level can be too high."], "caution": "The crystal's structure or ground state is in some doubt; see the notes after the results.", "structure": {"cell": {"a": 4.254, "c": 3.808}, "sites": [["Ca", "1a", 0, 0, 0], ["Cu", "1d", "1/3", "2/3", 0.5], ["Ge", "1f", "2/3", "1/3", 0.5]], "relaxed_in": "r²SCAN", "starting_structure": "a calculated one from the Materials Project"}, "values": {"filled_shells": {"Cu 3d": {"electrons_per_atom": 9.8, "centre_eV": -3.14, "lower_mark_eV": -3.8, "upper_mark_eV": -2.4}, "Ge 4s": {"electrons_per_atom": 1.7, "centre_eV": -8.47, "lower_mark_eV": -9.4, "upper_mark_eV": -4.1}, "Ge 4p": {"electrons_per_atom": 3.8, "centre_eV": -2.28, "lower_mark_eV": -4.4, "upper_mark_eV": -0.5}}, "states_at_the_fermi_level_per_eV_per_atom": 0.36, "mean_states_per_eV_per_atom_in_ranges_from_the_fermi_level": {"−1.5 to 0 eV": 0.51, "−0.3 to 0 eV": 0.35, "0 to 0.3 eV": 0.34, "0 to 1.5 eV": 0.38}, "shares_at_the_fermi_level_percent": {"Ge 4p": 57, "Ca 3d": 23, "Cu 3d": 11, "Ge 4s": 1, "the rest": 7}, "states_at_the_fermi_level_per_eV_per_atom_of_its_element": {"Ca 3d": 0.25, "Cu 3d": 0.12, "Ge 4s": 0.016, "Ge 4p": 0.61}}, "ground_state": {"method": "r²SCAN", "program": "our DFT code", "energy_above_hull_meV_per_atom": 21, "magnetic_order": "none"}, "notes_on_the_results": {"notes": ["Within 1.5 eV of the Fermi level the density of states, per eV and atom and averaged over about 0.1 eV, is highest (0.70) at −1.30 eV. Within 1.5 eV of the Fermi level it is lowest (0.32) at +1.30 eV.", "The remaining notes are on the crystal's structure and ground state.", "The crystal lies 21 meV per atom above another structure of this formula, one from the Materials Project in space group Pnma."]}, "run_times": {"this_property": ["Our DFT code, r²SCAN single point with density of states, 2 runs (3 atoms, 900 k-points, 5,508-point k-mesh for the density of states): 23 to 24 s each on 4 vCPUs (Intel Xeon).", "Of these, the runs added for the analysis of the shells (methods run: r²SCAN) used 92 vCPU-seconds.", "Of these, the runs added for the analysis of the Fermi level (methods run: r²SCAN) used 96 vCPU-seconds.", "A calculation may also rest on runs that weren't added for it."]}}